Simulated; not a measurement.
{"subject": "Segregation of Cl in place of Sc to the coincidence interface of Al3Sc(111) with N-terminated wurtzite AlN(000-1)", "series": ["Guests in place of Sc at the coincidence interface of Al3Sc(111) with N-terminated wurtzite AlN(000-1), in which the guest changes", "Cl in place of Sc at the interfaces of Al3Sc (L12), in which the other material or the faces that meet changes"], "method": "Plane-wave PAW r²SCAN, at a cutoff of 510 eV, with no spin–orbit coupling, zero-point energy or entropy. The periodic cell has 212 sites and one guest for every 1.16 nm² of the interface, 11.6 Å from its images. Its size is fixed, and its second interface, whose atoms are held, is 16.5 Å away across the Al3Sc. The learned potential PET-MAD proposed forms at the interface from 38 starts. r²SCAN relaxed 7 of those forms, mostly the likeliest to be lowest. The perfect crystal, in a cell of 108 sites, was searched likewise. Throughout, the perfect crystal included, the guest replaces one Sc atom. It may prefer another sort of site, which isn't compared here. A guest beside a vacancy wasn't tried, and a large one may lie lower there. Nor was it tried on the sites of the AlN or inside that, where it may lie lower. Relaxations ran to 0.015 eV/Å, looser than the program's default, on 4 k-points with a Gaussian smearing of 0.25 eV. Each energy is a single point on 20 k-points, at a smearing of 0.15 eV, with a search for lower electronic states, extrapolated to no smearing. In those the program solves a few k-points and interpolates to the rest, which isn't its default, and the search's trials take a coarser mesh. The other cells' meshes are about as dense. The other methods are such single points on r²SCAN's lowest structures, scaled to their own volume of Al3Sc: PBEsol (480 eV, lengths × 0.9961) and RPBE (480 eV, lengths × 1.0128). Neighbours are an element's atoms up to 1.25 times as far as its nearest. A segregation energy is a form's energy less that of the guest's lowest form in the perfect crystal, so a negative one means that the interface binds it. Whether the guest would dissolve or precipitate isn't tested.", "known_errors": "In our tests on 6 cases at interfaces, twice the area moved the lowest segregation energy by 0.04 eV on average (8% of the mean size, and at most 0.11 eV), and the change in the work of separation by 0.07 eV on average (8% of the mean size, and at most 0.18 eV). Harder searches on other potentials found a form over 0.05 eV lower, in the bulk or at the interface, in none of 20 random cases, and on the faces in 4 of 20. None of those tests had a compound wire or SiO2. ", "lab_check": "Too few measurements could be compared to pass or fail our segregation energies at interfaces. Against the only one, a loosely measured enthalpy at Al's interface with Al₂O₃, r²SCAN bound the guest too weakly, by 57% of the measured size.", "clean_interface": {"method": "r²SCAN", "surface_cells_of_wire_and_partner": [4, 13], "angle_between_their_shortest_lattice_vectors_deg": 13.9, "wire_strain_percent": 0, "partner_principal_strains_percent": [3.2, 3.2], "wire_thickness_A": 16.5, "partner_thickness_A": 10.2, "wire_atoms_in_a_full_layer": 16, "wire_atoms_added_at_the_interface": 12, "wires_outer_layers": [{"atoms": 13, "spacing_from_the_partners_first_layer_A": 1.99}], "pairs_across_the_interface": {"Al-Al": {"shortest_A": 2.93}, "Al-N": {"shortest_A": 1.93, "within_2.3_A": {"pairs_per_nm2": 7.8, "mean_A": 1.95}}, "Sc-Al": {"shortest_A": 3.04, "within_3.49_A": {"pairs_per_nm2": 10.4, "mean_A": 3.22}}, "Sc-N": {"shortest_A": 2.09, "within_2.89_A": {"pairs_per_nm2": 3.5, "mean_A": 2.11}}}, "work_of_separation_J_m2": 3.52, "parted_face": "The faces keep the interface's own arrangement or number of atoms, so they aren't both perfect.", "work_of_adhesion_against_a_perfect_face_J_m2": 3.15, "work_of_parting_one_layer_within_the_wire_J_m2": 1.97, "found_by": "learned potentials' searches over translations and the number of the wire's formula units, with the lowest forms relaxed in r²SCAN. The orientation and termination were chosen, and the interface was kept sharp.", "antisites": "Unlike atoms of the wire have changed places beside the clean interface, so some may lie on the other element's sites. Sites here are named by their atoms in the clean cell. So a guest or vacancy in such an atom's place is really on the other sublattice, and its binding includes that antisite's removal, while the other element in its place restores the crystal's order."}, "in_the_perfect_crystal": [{"form": "in place of Sc", "r²SCAN": {"site_without_the_guest": {"neighbours": "12 Al at a mean 2.89 Å", "Voronoi_volume_A3": 17.1}, "guest_to_neighbours_A": {"Al": [2.85, 2.85, 2.85, 2.86, 2.86, 2.86, 2.86, 2.86, 2.86, 2.86, 2.86, 2.86]}, "guest_Voronoi_volume_A3": 16.5, "largest_move_of_the_host_A": 0.04, "guest_Bader_charge_e": -1.07}}], "at_the_interface": [{"form": "in place of Sc, 1.2 Å from the plane", "such_places_per_nm2": 0.86, "r²SCAN": {"site_without_the_guest": {"neighbours": "1 N at a mean 2.10 Å and 10 Al at a mean 3.07 Å", "Voronoi_volume_A3": 19.0}, "guest_off_that_site_A": 1.37, "guest_to_neighbours_A": {"Al": [2.31, 2.59], "Sc": [2.56], "N": [2.89, 3.16, 3.18]}, "guest_Voronoi_volume_A3": 21.1, "largest_move_of_the_host_A": 0.47, "guest_Bader_charge_e": -0.97, "segregation_energy_eV": -3.06}}, {"form": "in place of Sc, 1.2 Å from the plane", "such_places_per_nm2": 0.86, "r²SCAN": {"site_without_the_guest": {"neighbours": "1 N at a mean 2.09 Å and 10 Al at a mean 3.07 Å", "Voronoi_volume_A3": 19.0}, "guest_off_that_site_A": 1.4, "guest_to_neighbours_A": {"Al": [2.31, 2.6], "Sc": [2.55], "N": [2.87, 3.17, 3.18]}, "guest_Voronoi_volume_A3": 21.0, "largest_move_of_the_host_A": 0.46, "guest_Bader_charge_e": -0.97, "segregation_energy_eV": -2.97}}, {"form": "in place of Sc, 1.2 Å from the plane", "such_places_per_nm2": 0.86, "r²SCAN": {"site_without_the_guest": {"neighbours": "1 N at a mean 2.09 Å and 10 Al at a mean 3.07 Å", "Voronoi_volume_A3": 19.0}, "guest_off_that_site_A": 1.41, "guest_to_neighbours_A": {"Al": [2.3, 2.59], "Sc": [2.55], "N": [2.87, 3.15, 3.18]}, "guest_Voronoi_volume_A3": 20.9, "largest_move_of_the_host_A": 0.47, "guest_Bader_charge_e": -0.97, "segregation_energy_eV": -2.95}}, {"form": "in place of Sc, 1.6 Å from the plane (the roomiest site)", "such_places_per_nm2": 0.86, "r²SCAN": {"site_without_the_guest": {"neighbours": "1 N at a mean 2.19 Å", "Voronoi_volume_A3": 22.9}, "guest_off_that_site_A": 1.43, "guest_to_neighbours_A": {"Sc": [2.49], "Al": [2.62, 2.67, 2.75], "N": [3.15, 3.28, 3.33]}, "guest_Voronoi_volume_A3": 24.3, "largest_move_of_the_host_A": 0.59, "guest_Bader_charge_e": -0.91, "segregation_energy_eV": -2.34}}, {"form": "off its site, 1.8 Å from the plane, with one Sc site left empty 1.6 Å away", "such_places_per_nm2": 0.86, "r²SCAN": {"site_without_the_guest": {"neighbours": "12 Al at a mean 2.99 Å and 5 Sc at a mean 4.09 Å", "Voronoi_volume_A3": 18.6}, "guest_off_that_site_A": 1.57, "guest_to_neighbours_A": {"Al": [2.26, 2.38], "Sc": [2.6]}, "guest_Voronoi_volume_A3": 20.7, "largest_move_of_the_host_A": 0.42, "guest_Bader_charge_e": -1.05, "segregation_energy_eV": -1.87}}, {"form": "off its site, 1.8 Å from the plane, with one Sc site left empty 1.6 Å away", "such_places_per_nm2": 0.86, "r²SCAN": {"site_without_the_guest": {"neighbours": "11 Al at a mean 2.93 Å and 5 Sc at a mean 4.09 Å", "Voronoi_volume_A3": 18.6}, "guest_off_that_site_A": 1.56, "guest_to_neighbours_A": {"Al": [2.25, 2.37], "Sc": [2.6]}, "guest_Voronoi_volume_A3": 20.6, "largest_move_of_the_host_A": 0.41, "guest_Bader_charge_e": -1.05, "segregation_energy_eV": -1.85}}, {"form": "off its site, 1.8 Å from the plane, with one Sc site (the tightest) left empty 1.6 Å away", "such_places_per_nm2": 0.86, "r²SCAN": {"site_without_the_guest": {"neighbours": "12 Al at a mean 2.98 Å and 5 Sc at a mean 4.08 Å", "Voronoi_volume_A3": 18.6}, "guest_off_that_site_A": 1.57, "guest_to_neighbours_A": {"Al": [2.25, 2.37], "Sc": [2.6]}, "guest_Voronoi_volume_A3": 20.6, "largest_move_of_the_host_A": 0.41, "guest_Bader_charge_e": -1.05, "segregation_energy_eV": -1.81}}], "lowest_form": {"segregation_energy_eV": {"r²SCAN": -3.06, "PBEsol": -2.39, "RPBE": -2.44}, "agreement": "The methods agree on the sign. In r²SCAN, PBEsol and RPBE the interface binds the guest. They span 0.67 eV, or 22% of the largest."}, "cohesion": {"method": "The cell is parted between its two materials by 13 Å of vacuum, with a dipole correction, and relaxed. The change in the work of separation is the guest's energy on the faces less that in its lowest form at the interface (Rice and Wang's measure), so a positive one strengthens it and a negative one embrittles it. This is ideal brittle parting, with no plasticity, and it matters only as far as the guest gathers there. r²SCAN relaxed 9 forms on the faces, all but one from the potential. The two materials stay joined at the cell's second interface.", "lab_check": "This sort missed its lab check, of the sign of a guest's effect on adhesion. With the guest in the lowest form that counted on either face, r²SCAN (in some cases r²SCAN+rVV10) had the right sign in 12 of 13 cases where it lowers a measured adhesion, and in 6 of 11 where it raises one (3 of 11 before we found values on oxides' faces unsound, and stopped counting them). With the guest kept on the wire's face those were 9 of 13 and 9 of 11. Most of the measurements are loose, and a bare face can be far more reactive than a real one.", "doubts": ["Some of these results are doubtful; see the notes after them."], "with_the_guest_on_the_face_of_the_wire": {"form": "1.6 Å beyond the outermost plane of the face of Al3Sc, with one Sc site left empty 2.6 Å away", "r²SCAN": {"site_without_the_guest": {"neighbours": "8 Al at a mean 2.94 Å"}, "guest_off_that_site_A": 2.59, "guest_to_neighbours_A": {"Al": [2.36, 2.37]}, "largest_move_of_the_host_A": 0.25, "guest_Bader_charge_e": -0.93, "change_in_work_function_eV": 0.1, "segregation_energy_eV": -4.38}, "change_in_work_of_separation_eV_per_guest": {"r²SCAN": -1.32, "PBEsol": -1.31, "RPBE": -1.44}}, "with_the_guest_on_the_face_of_the_other_material": {"form": "1.9 Å beyond the outermost plane of the face of AlN, with one Sc site left empty on the other face", "r²SCAN": {"site_without_the_guest": {"neighbours": "8 Al at a mean 2.88 Å"}, "guest_to_neighbours_A": {"N": [1.8]}, "largest_move_of_the_host_A": 0.25, "guest_Bader_charge_e": -0.1, "change_in_work_function_eV": 0.09}}, "notes_on_the_results": {"doubts": ["A form on the faces that relaxed about 0.3 eV lower isn't counted, since in it the guest and another defect lie apart.", "In r²SCAN, PBEsol and RPBE, on the faces, the cell without the guest is magnetic, and the guest can change its moments.", "The clean Al3Sc parts more easily within itself, so this isn't where the joint would break, and its own atoms may also gain by staying on the other face.", "So its faces are metastable, and the value of a guest that disturbs them is unsure by up to about 0.4 eV."]}}, "structure": {"about": "The lowest form at the interface, relaxed in r²SCAN, in Å, from the guest outwards. The interface is normal to z.", "cell": [[11.558, 0.0, 0.0], [-5.779, 10.01, 0.0], [0.436, -1.821, 26.687]], "atoms": "Cl 0.00 0.00 0.00; Al -0.57 -0.16 -2.24; Sc 2.56 -0.02 -0.14; Al 0.08 2.58 0.23; N -0.67 -0.78 2.70; N 0.16 2.32 2.14; Al -1.14 1.01 2.77; N 2.45 -0.02 2.03; Al 1.11 -1.30 2.70; Al 1.23 2.33 -2.15; Al 0.89 -2.49 -2.19; Al -3.20 1.67 0.28; Al -1.95 2.37 -1.96; Al -1.94 -2.48 -1.91; Al 1.96 1.75 2.66; Al 1.78 -3.33 0.15; N -2.91 1.51 2.19; Al -1.99 -2.07 2.79; Al -3.65 -1.71 0.27; N 1.54 -3.11 2.07; Sc -3.56 -0.07 -2.06; Al -1.78 -4.04 0.27; Sc 3.07 3.21 0.15; Al 1.02 -0.88 -4.39; N -3.76 -1.56 2.20; N -1.57 -3.85 2.18; Sc -0.49 1.59 -4.44; Al -2.15 4.40 0.31; Al -0.24 4.11 2.74; N 1.21 -1.34 4.62; N -1.16 1.09 4.70; Al -1.99 -0.91 -4.49; Al 3.67 -2.56 -2.24; Al 4.20 -0.51 2.68; Al 3.89 2.23 -2.25; N 3.30 3.07 2.22; Al -0.66 -0.81 4.92; Al -4.21 0.22 2.74; Al 0.20 -4.35 2.70; Sc -0.43 4.81 -2.00; N 1.97 1.75 4.58; Al 2.44 1.53 -4.50; Sc 4.94 -2.25 0.16; Al -3.36 3.31 2.74; N -2.02 4.59 2.23; Al 5.07 -0.27 -2.12; N -2.07 -2.14 4.68; Al 3.33 -3.60 2.70; Al -0.49 -3.41 -4.45; Al 0.23 2.30 5.17; N 4.67 -2.32 2.22; Al 2.45 -0.03 5.16; Al -3.38 1.58 -4.42; Al -4.86 2.44 -2.02; Al 2.48 4.86 -2.11; Al 3.80 -0.94 -4.50; Al -5.98 0.91 0.21; Al 0.99 4.05 -4.44; Sc 2.37 -3.48 -4.51; Al -2.91 1.53 5.22; N -0.23 4.09 4.63; Al 1.56 -3.11 5.18; N 4.22 -0.52 4.59; Al -3.39 4.87 -2.07; N -4.23 0.23 4.66; Al -1.91 4.07 -4.42; Al -4.98 3.87 0.29; N 0.21 -4.36 4.60; N -5.98 0.76 2.17; Sc -3.38 -3.43 -4.42; Al -3.80 -1.59 5.18; N -3.36 3.31 4.66; Al -1.57 -3.89 5.19; Al -4.87 -0.96 -4.46; N 3.32 -3.62 4.61; N -5.14 3.85 2.21; Al 3.31 3.04 5.13; Al 0.96 0.76 -6.84; N -0.67 -0.83 6.97; Sc -0.48 -1.75 -6.82; Al -1.93 0.75 -6.83; Al -2.00 4.60 5.15; Al 4.64 -2.33 5.14; N 0.26 2.28 7.07; Al 6.65 -2.66 -2.09; Al 2.41 -1.76 -6.85; Al -6.48 2.56 2.71; N 2.43 -0.03 7.07; Al 6.45 -2.84 2.75; Al -0.47 3.26 -6.83; Al -1.02 0.94 7.51; Al 5.28 -3.44 -4.47; Al -4.84 4.07 -4.45; Al 1.09 -1.32 7.57; Al -3.37 -1.76 -6.84; Sc -6.22 1.55 -4.50; N 1.54 -3.13 7.08; Al 3.86 0.76 -6.86; N -2.92 1.51 7.21; Al -6.03 0.75 5.14; Sc 2.40 3.26 -6.86; Al 2.02 1.76 7.63; Al -2.02 -2.08 7.57; Al 0.94 -4.26 -6.84; N -3.83 -1.60 7.07; N -1.57 -3.89 7.08; Al -5.15 3.85 5.14; Sc -6.24 4.96 -2.08; Al 6.95 -4.42 0.30; Sc -3.37 3.25 -6.81; Al -1.93 -4.25 -6.84; N -6.46 2.55 4.61; N 3.32 3.04 7.05; Al -4.80 0.74 -6.84; N 6.42 -2.85 4.64; N 6.87 -4.63 2.25; Al -0.22 4.06 7.61; Al 4.20 -0.55 7.60; Al -4.32 0.16 7.55; N 4.65 -2.34 7.06; Al 0.19 -4.37 7.64; Sc 5.30 -1.75 -6.87; Al 3.87 -4.26 -6.84; Al -3.38 3.41 7.54; Al 3.32 -3.62 7.60; Al -0.47 -0.06 -9.20; N -6.05 0.75 7.04; Sc 2.41 -0.07 -9.22; N -5.15 3.86 7.05; N -1.10 0.96 9.45; Al 0.97 2.44 -9.21; Al 0.96 -2.57 -9.21; Al -2.91 -5.17 7.59; N 3.78 -5.40 7.05; N 1.09 -1.33 9.50; Al -1.92 2.44 -9.19; Al -1.92 -2.57 -9.20; Al 6.88 -4.64 5.17; Al -7.69 4.06 -4.48; Sc -3.36 -0.08 -9.22; Al -6.27 3.26 -6.85; N 2.03 1.75 9.56; Al -2.90 1.50 9.38; N -2.07 -2.09 9.49; Al -0.72 -0.84 10.10; Al 3.86 2.43 -9.22; Al -6.46 2.55 7.59; Al 3.85 -2.57 -9.22; N -0.22 4.01 9.50; N -4.27 0.21 9.45; Al 6.41 -2.88 7.63; Al 0.22 2.24 10.12; Al 2.43 -0.07 10.10; N 4.21 -0.55 9.50; Al 8.65 -5.14 2.75; Sc -0.47 4.95 -9.21; Al 6.74 -4.25 -6.82; N 0.18 -4.36 9.57; N -3.35 3.33 9.45; Al 5.31 -0.07 -9.22; Al -4.81 2.43 -9.20; Al 1.56 -3.11 10.10; N 3.32 -3.64 9.50; Al 2.41 4.94 -9.21; N 6.87 -4.66 7.07; Al -3.83 -1.58 10.11; Al -1.64 -3.87 10.10; Al -3.37 4.94 -9.20; Al 3.36 3.08 10.11; N 8.65 -5.17 4.64; N -2.91 -5.18 9.49; Al 4.63 -2.34 10.10; Al 0.98 -0.88 -11.60; Sc -0.45 1.64 -11.56; Al 6.75 -2.57 -9.22; N -6.43 2.57 9.49; Al -6.02 0.77 10.10; Al -1.90 -0.88 -11.62; N 6.40 -2.91 9.56; Al 2.42 1.61 -11.60; Al -5.11 3.83 10.12; Al 3.80 -5.45 10.10; Al -0.49 -3.41 -11.60; Al -3.34 1.61 -11.57; Sc -6.27 4.93 -9.22; Al 3.85 -0.89 -11.60; Sc 2.38 -3.38 -11.56; Al 0.96 4.14 -11.60; Al -1.92 4.14 -11.56; Sc -3.36 -3.39 -11.56; Al -4.78 -0.89 -11.60; Al 1.41 -1.01 12.64; Al -1.43 -1.00 12.71; Al -0.07 1.51 12.74; Al 6.89 -4.73 10.10; Sc 2.80 1.48 12.74; Al -4.83 4.10 -11.56; Al 5.29 -3.38 -11.62; Sc 0.00 -3.57 12.74; Sc -6.24 1.58 -11.56; Sc -2.92 1.48 12.83; Al 1.40 4.04 12.68; Al 4.31 -1.02 12.64; Al -1.52 4.01 12.72; Al 2.85 -3.54 12.65; Al -2.87 -3.54 12.67; Al -4.32 -1.01 12.74; Al -4.38 3.93 12.75; Al -5.81 1.43 12.72; Sc 5.77 -3.48 12.74; Al -7.70 4.10 -11.62; Al -7.29 3.95 12.68"}, "run_times": ["relaxations with the learned potential PET-MAD, which propose the guest's sites, 3 runs (108 to 212 atoms): 102 to 513 s each on 16 vCPUs (AMD EPYC, Intel Xeon).", "r²SCAN relaxation, 14 runs (108 to 212 atoms): 79 to 796 s each on 8 vCPUs (AMD EPYC, Intel Xeon).", "r²SCAN single point, with a search for lower electronic states, in the DFT code, 2 runs (108 atoms): 355 to 517 s each on 8 vCPUs (AMD EPYC).", "PBEsol stresses of the perfect crystal, for its lattice, in the DFT code (4 atoms): 5 s on 16 vCPUs (AMD EPYC).", "PBEsol single point, with a search for lower electronic states, in the DFT code, 2 runs (108 atoms): 137 to 139 s each on 8 vCPUs (AMD EPYC).", "RPBE stresses of the perfect crystal, for its lattice, in the DFT code (4 atoms): 5 s on 16 vCPUs (AMD EPYC).", "RPBE single point, with a search for lower electronic states, in the DFT code, 2 runs (108 atoms): 105 to 166 s each on 8 vCPUs (AMD EPYC).", "r²SCAN single point, with a search for lower electronic states, in the DFT code, 6 runs (212 atoms): 36 to 151 s each on one H100.", "r²SCAN single point, with a search for lower electronic states, in the DFT code, 7 runs (212 atoms): 742 to 1,941 s each on 16 vCPUs (AMD EPYC, Intel Xeon).", "PBEsol single point, with a search for lower electronic states, in the DFT code (212 atoms): 435 s on 16 vCPUs (Intel Xeon).", "PBEsol single point, with a search for lower electronic states, in the DFT code, 5 runs (212 atoms): 25 to 95 s each on one H100.", "RPBE single point, with a search for lower electronic states, in the DFT code (212 atoms): 458 s on 16 vCPUs (AMD EPYC).", "RPBE single point, with a search for lower electronic states, in the DFT code, 5 runs (212 atoms): 24 to 121 s each on one H100.", "r²SCAN relaxation, 2 runs (212 atoms): 37 to 46 s each on one H100.", "r²SCAN relaxation, 10 runs (212 atoms): 700 to 3,390 s each on 16 vCPUs (AMD EPYC, AMD EPYC 9755, Intel Xeon)."]}